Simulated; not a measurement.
{"formula": "La5Ga2Si", "space_group": "I4/mcm", "property": "a calculation that gave no result", "of": {"calculation": "the spins' linear response", "settings": {"transition": "Curie", "functional": "r2SCAN"}}, "method": {"name": "the spins' linear response, for the crystal as relaxed in r²SCAN", "program": "dft"}, "notes": ["The remaining notes are on the crystal's structure and ground state.", "r²SCAN can give a metal moments that are too large, or that the real one lacks, and can choose the wrong order."], "structure": {"cell": {"a": 8.288, "c": 13.63}, "sites": [["La", "4c", 0, 0, 0], ["La", "16l", 0.1742, 0.6742, 0.1506], ["Ga", "8h", 0.3821, 0.8821, 0], ["Si", "4a", 0, 0, 0.25]], "relaxed_in": "r²SCAN", "starting_structure": "a calculated one from the Alexandria database"}, "ground_state": {"method": "r²SCAN", "program": "dft", "energy_above_hull_meV_per_atom": 17, "magnetic_order": "ferromagnetic"}, "notes_on_the_results": {"notes": ["The calculation in r²SCAN gave no ordering temperature. The response couldn't be completed, as happens where a moment dies on the finer mesh or the state is unstable, so there are no values."]}, "run_times": {"this_calculation": ["r²SCAN single point (16 atoms, 32 k-points, spin-polarised, light settings): 28 s on 4 vCPUs (AMD EPYC).", "r²SCAN single point with exchange couplings, stopped by an error (16 atoms, 6×6×6 k-mesh, spin-polarised): 99 s on 16 vCPUs (AMD EPYC).", "Together these used 28 vCPU-minutes."]}}